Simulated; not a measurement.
{"formula": "Ta3VS6", "space_group": "P6_322", "property": "magnetic moments under pressure", "method": {"name": "r²SCAN, from cells of slightly less and more volume with the shape and atoms relaxed, at 0 K", "program": "dft", "known_error": "In our tests of r²SCAN on three strongly magnetic metals, the net moment's fall with pressure was within 12% of the measured one in two of them, but three times too small in YFe₂, and in 29 crystals whose d ln m/d ln V was 1 or more, another meta-GGA found no magnetic order in half, and typically differed by a factor of two in the rest."}, "notes": ["The values leave out spin–orbit coupling.", "The remaining notes are on the crystal's structure and ground state.", "r²SCAN can give a metal moments that are too large, or that the real one lacks, and can choose the wrong order."], "caution": "The crystal's structure or ground state is in some doubt; see the notes after the results.", "structure": {"cell": {"a": 5.766, "c": 12.261}, "sites": [["Ta", "2a", 0, 0, 0], ["Ta", "4f", "1/3", "2/3", 0.502], ["V", "2c", "1/3", "2/3", 0.25], ["S", "12i", 0.0019, 0.3335, 0.1275]], "relaxed_in": "r²SCAN", "starting_structure": "a calculated one from the Materials Project"}, "values": {"log_moment_slope_with_log_volume": 1.1, "hydrostatic_bulk_modulus_GPa": 99.9}, "ground_state": {"method": "r²SCAN", "program": "dft", "energy_above_hull_meV_per_atom": 0, "magnetic_order": "antiferromagnetic"}, "notes_on_the_results": {"notes": ["With 2% less and more volume (steps of 0.02 in ln V), and the shape and atoms relaxed, in the same magnetic order, the pressure changes by +2.10 and −1.90 GPa, which is a bulk modulus of 99.9 GPa. Each 1% of volume changes a by 0.27% and c by 0.46%.", "The integral of the spin density's size, which is 0.26 μB per atom, changes by −2.12% when squeezed and by +2.29% when stretched, so d ln m/d ln V is 1.10.", "The remaining notes are on the crystal's structure and ground state.", "The ground state's bands, in r²SCAN, touch or overlap only slightly, and that functional can close a real gap.", "Spin–orbit coupling takes the ground state's density of states at the Fermi level from 0.06 to 0.10 per eV per atom."]}, "run_times": {"this_property": ["r²SCAN relaxation in a fixed cell, 6 runs (40 atoms, 120 k-points, spin-polarised): from 1.7 min (1 step) to 4.2 min (4 steps) on 16 vCPUs (AMD EPYC), summing to 17 min."]}}